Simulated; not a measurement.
{"conductor": "Mo (bcc)", "boundary": "Σ13 (431)[-111] symmetric tilt boundary", "disorientation_deg": 27.8, "guest": "Al", "series": ["The resistance that guests add to the Σ13 (431)[-111] symmetric tilt boundary of Mo (bcc)", "The resistance that Al adds to conductors' grain boundaries"], "method": "Landauer transmission at zero bias between two semi-infinite perfect crystals, from plane-wave PAW DFT in our DFT code, in r²SCAN, PBEsol and LAK (the meta-GGA of Lebeda, Aschebrock and Kümmel), all on one structure. The junction's potential comes from a slab of 78 atoms, with about 15 Å or more of each crystal, k-points that span 38 Å or more, a Gaussian smearing of 0.1 eV and no search for lower electronic states. Each crystal's potential comes from a bulk run of its own. The plane waves fade out smoothly around 450 eV in r²SCAN, 300 eV in PBEsol and 570 eV in LAK. The conductance per area, G, is averaged over the electrons' energies at 300 K, with the atoms at rest, and is summed over 986 inequivalent k-points in r²SCAN, which the program refined. With G₁ and G₂ the perfect crystals' ballistic conductances, the specific resistance is 1/G − (1/G₁ + 1/G₂)/2, a formula that takes the arriving electrons' directions to be randomised. 1 fΩ m² is 10⁻¹⁵ Ω m². Those sizes and methods are of the cell with 3.95 guests per nm². The clean boundary has the same cutoffs, in its own repeat.", "structure_found_by": "The clean boundary is flat, ordered and at 0 K. 2,399 trials on interatomic potentials, ranked by the learned potential PET-MAD, proposed its forms. r²SCAN relaxed the best in a periodic bicrystal, whose boundaries are about 13 Å apart, and this is the lowest that ended soundly, or the simplest that ties with it. It was then set between two perfect crystals at r²SCAN's lattice, which were held at the offset of that bicrystal's grains, and r²SCAN relaxed the 19 Å between them again, in a slab with about 7 Å or more of each. At 0.99 guests per nm², a learned potential proposed the guest's sites, r²SCAN relaxed 6 of them, and the lowest sound one was taken. Each denser cell starts from that site in a smaller repeat, with no new search, so it needn't be the lowest form at its coverage, and whether it would form wasn't calculated. Every cell was relaxed as a bicrystal with guests at one of its two boundaries, whose grains could part and slide, and then between perfect crystals as the clean one was. The guests are an ordered array, and not a random one. The dilute guest had no moment over 0.1 μB, so no cell has spin.", "tests": "On 15 ordered grain boundaries in 11 conductors, 25 Å of each crystal in the slab changed the resistance by at most 0.5%. Relaxing a region about 10 Å thicker around each of those boundaries changed its resistance by at most 2%. As a second code, SIESTA with TBtrans repeated 200 of our smaller ordered boundaries in PBEsol, on the same structures and by the same formula. Of those, 95 had a guest, and 183 were drawn at random. It gave no result on 2 more. Our DFT code's whole resistance differed from SIESTA's by a median 1.3%, and by at most 20%. In seven null tests, in which the guest was the host's own atom in a shaken supercell, the resistance came within 1.5% of the clean boundary's, and our margin for a real change is twice that. Without the refined run, what the guests add in the main method moved by a median 0.2% of the clean boundary's resistance, and by at most 3%, in 51 cells of 19 cases. A null test at copper's coherent twin was then 3.6% off, so without that run the margin is 7% at a boundary that reflects under a tenth.", "lab_check": "We found no usable measurement of what a known amount of an impurity adds to a boundary's resistance. On elemental metals' clean boundaries this method missed its lab check, as in earlier studies, since real polycrystals resisted up to several times as much.", "the_dilute_site": {"about": "In r²SCAN, PBEsol and RPBE, on r²SCAN's structures, scaled to each method's lattice, at a fixed length and at 0 K. A negative energy favours the boundary over the guest's lowest site in the bulk. In 20 tests, twice the area moved such an energy by about 0.04 eV on average (3 to 6% of the mean size), and by 0.2 eV at most. The lab check above isn't of these energies.", "sort": "in place of Mo", "distance_from_the_boundary's_plane_A": 0.65, "segregation_energy_eV": {"r²SCAN": -0.15, "PBEsol": -0.1, "RPBE": -0.11}}, "by_coverage": [{"guests_per_nm2": 0.99, "guests'_spacing_along_their_rows_and_between_those_A": [10.3, 9.8], "doubts": ["Some of these results are doubtful; see the notes after them."], "results": {"r²SCAN": {"specific_resistance_fOhm_m2": 0.887, "conductance_per_fOhm_m2": 0.5775, "perfect_crystal's_ballistic_conductance_per_fOhm_m2": 1.18, "percent_of_channels_reflected": 51.2, "program's_estimate_of_the_k_sum's_error_in_the_conductance_percent": 0.8}, "PBEsol": {"specific_resistance_fOhm_m2": 0.847, "conductance_per_fOhm_m2": 0.6021, "perfect_crystal's_ballistic_conductance_per_fOhm_m2": 1.23, "percent_of_channels_reflected": 51.0, "program's_estimate_of_the_k_sum's_error_in_the_conductance_percent": 0.8}, "LAK": {"specific_resistance_fOhm_m2": 0.942, "conductance_per_fOhm_m2": 0.5497, "perfect_crystal's_ballistic_conductance_per_fOhm_m2": 1.14, "percent_of_channels_reflected": 51.8, "program's_estimate_of_the_k_sum's_error_in_the_conductance_percent": 0.8}}, "clean_boundary's_specific_resistance_fOhm_m2": {"r²SCAN": 0.811, "PBEsol": 0.77, "LAK": 0.863}, "added_resistance_fOhm_m2": {"r²SCAN": 0.077, "PBEsol": 0.077, "LAK": 0.079}, "added_as_percent_of_the_clean": {"r²SCAN": 9, "PBEsol": 10, "LAK": 9}, "agreement": "All 3 methods with a value have it raise the resistance, by 9% to 10%.", "in_r²SCAN": {"guest's_neighbours_within_1.25_times_its_shortest_bonds_A": {"Mo": [2.53, 2.57, 2.67, 2.72, 2.74, 2.74, 2.85, 2.91, 2.91, 3.04, 3.15, 3.16]}, "widening_over_the_clean_boundary_A": -0.02, "grains'_slide_from_the_start_A": 0.04, "largest_change_in_a_distance_under_3.5_A_from_the_start_A": 0.03, "guest's_Bader_charge_e": 1.03}, "notes_on_the_results": {"doubts": ["In r²SCAN and PBEsol and LAK this cell or the clean one lacks the second, refined self-consistent run, so their difference is less sure.", "In the transmission's longer slab r²SCAN leaves a force of 0.11 eV/Å on a relaxed atom."]}}, {"guests_per_nm2": 3.95, "guests'_spacing_along_their_rows_and_between_those_A": [2.7, 9.3], "doubts": ["Some of these results are doubtful; see the notes after them."], "results": {"r²SCAN": {"specific_resistance_fOhm_m2": 1.09, "conductance_per_fOhm_m2": 0.517, "perfect_crystal's_ballistic_conductance_per_fOhm_m2": 1.18, "percent_of_channels_reflected": 56.3, "program's_estimate_of_the_k_sum's_error_in_the_conductance_percent": 0.8}, "PBEsol": {"specific_resistance_fOhm_m2": 1.04, "conductance_per_fOhm_m2": 0.5387, "perfect_crystal's_ballistic_conductance_per_fOhm_m2": 1.22, "percent_of_channels_reflected": 56.0, "program's_estimate_of_the_k_sum's_error_in_the_conductance_percent": 0.8}, "LAK": {"specific_resistance_fOhm_m2": 1.15, "conductance_per_fOhm_m2": 0.4922, "perfect_crystal's_ballistic_conductance_per_fOhm_m2": 1.14, "percent_of_channels_reflected": 56.7, "program's_estimate_of_the_k_sum's_error_in_the_conductance_percent": 0.8}}, "clean_boundary's_specific_resistance_fOhm_m2": {"r²SCAN": 0.811, "PBEsol": 0.77, "LAK": 0.863}, "added_resistance_fOhm_m2": {"r²SCAN": 0.278, "PBEsol": 0.269, "LAK": 0.289}, "added_as_percent_of_the_clean": {"r²SCAN": 34, "PBEsol": 35, "LAK": 34}, "agreement": "All 3 methods with a value have it raise the resistance, by 34% to 35%.", "in_r²SCAN": {"guest's_neighbours_within_1.25_times_its_shortest_bonds_A": {"Mo": [2.51, 2.54, 2.65, 2.68, 2.79, 2.84, 2.85, 3.15], "Al": [2.73, 2.73]}, "widening_over_the_clean_boundary_A": -0.06, "grains'_slide_from_the_start_A": 0.22, "largest_change_in_a_distance_under_3.5_A_from_the_start_A": 0.1, "guest's_Bader_charge_e": 0.96}, "notes_on_the_results": {"doubts": ["In r²SCAN and PBEsol and LAK this cell or the clean one lacks the second, refined self-consistent run, so their difference is less sure.", "In the transmission's longer slab r²SCAN leaves a force of 0.12 eV/Å on a relaxed atom."]}}], "the_boundary": {"about": "In r²SCAN, for the clean boundary in the periodic bicrystal. A bond joins atoms within 3.8 Å. An atom is disturbed if its neighbours lie, as a root mean square, over a tenth of the shortest bond from their places in either grain.", "lattice_constants_A": [3.151, 3.151, 3.151], "energy_J_m2": 1.931, "excess_volume_A3_per_A2": 0.25, "repeat's_area_A2": 25.3, "the_boundary's_plane_is": "a glide plane", "disturbed_atoms_per_nm2": 31.6, "net_bonds_missing_per_nm2": 7.9, "shortest_distances_A": {"bicrystal": {"Mo–Mo": 2.49}, "bulk": {"Mo–Mo": 2.73}}}, "structure_at_3.95_guests_per_nm2": {"guest's_place_among_the_atoms_between_counted_from_0": 14, "repeat_in_the_plane_A": [[2.7287, 0.0, 0.0], [0.9096, 9.2756, 0.0]], "lower_crystal": {"fills_the_heights_below_A": 3.217, "vectors_A": [[2.7287, 0.0, 0.0], [0.9096, 9.2756, 0.0], [-0.9096, 2.4973, 0.6179]], "atoms_A": [["Mo", 2.488, 5.708, 5.998]]}, "atoms_between_A": [["Mo", 1.582, 4.992, 3.525], ["Mo", 3.387, 7.49, 4.141], ["Mo", 1.564, 0.705, 4.758], ["Mo", 0.663, 3.195, 5.379], ["Mo", 2.475, 5.705, 5.99], ["Mo", 1.562, 8.216, 6.626], ["Mo", 2.492, 1.423, 7.249], ["Mo", 1.582, 3.921, 7.821], ["Mo", 0.648, 6.431, 8.443], ["Mo", 2.46, 8.92, 9.139], ["Mo", 0.638, 2.11, 9.689], ["Mo", 2.536, 4.67, 10.242], ["Mo", 1.492, 7.069, 10.867], ["Mo", 2.506, 0.333, 11.736], ["Al", 1.805, 2.916, 11.928], ["Mo", 2.29, 7.465, 13.191], ["Mo", 3.121, 4.898, 13.395], ["Mo", 1.17, 2.267, 14.263], ["Mo", 3.102, 9.145, 14.882], ["Mo", 1.306, 6.585, 15.48], ["Mo", 2.167, 4.131, 15.991], ["Mo", 0.358, 1.64, 16.698], ["Mo", 2.187, 8.401, 17.32], ["Mo", 3.1, 5.89, 17.913], ["Mo", 1.256, 3.411, 18.511], ["Mo", 2.174, 0.908, 19.165], ["Mo", 1.264, 7.679, 19.775], ["Mo", 2.178, 5.185, 20.387], ["Mo", 0.352, 2.697, 20.999], ["Mo", 1.279, 0.2, 21.623]], "upper_crystal": {"fills_the_heights_above_A": 21.929, "vectors_A": [[-2.7287, 0.0, 0.0], [-0.9096, -9.2756, 0.0], [0.9096, -2.4973, 0.6179]], "atoms_A": [["Mo", 1.272, 3.413, 18.531]]}}, "run_times": ["r²SCAN relaxation between two leads, in our DFT code (52 atoms): 11 s on one H200.", "r²SCAN relaxation of a bicrystal and its third vector, in our DFT code, 2 runs (160 atoms): 113 to 227 s each on 32 vCPUs (AMD EPYC, Intel Xeon).", "r²SCAN relaxation between two leads, in our DFT code, 2 runs (52 to 208 atoms): 126 to 412 s each on 32 vCPUs (AMD EPYC, AMD EPYC 9755).", "r²SCAN transmission in our DFT code (312 atoms): 554 s on one H100.", "PBEsol transmission in our DFT code (312 atoms): 488 s on one H100.", "LAK transmission in our DFT code (312 atoms): 891 s on one H100.", "r²SCAN transmission in our DFT code, 2 runs (78 atoms): 876 to 1,476 s each on 32 vCPUs (AMD EPYC, AMD EPYC 9755).", "PBEsol transmission in our DFT code, 2 runs (78 atoms): 988 to 1,513 s each on 32 vCPUs (AMD EPYC 9755).", "LAK transmission in our DFT code, 2 runs (78 atoms): 966 to 1,971 s each on 32 vCPUs (AMD EPYC, AMD EPYC 9755).", "r²SCAN relaxation of a bicrystal and its third vector, in our DFT code, 2 runs (40 atoms): 51 to 146 s each on 16 vCPUs (AMD EPYC 9755, Intel Xeon)."]}